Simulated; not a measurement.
{"formula": "Y2S3", "space_group": "Pnma", "property": "Seebeck coefficient against doping and temperature", "of": {"carriers": "electrons"}, "method": {"name": "Boltzmann equation at a constant relaxation time, on r²SCAN's bands with spin–orbit coupling", "program": "The DFT code and BoltzTraP2 26.3.1", "known_error": "In our tests on 18 doped crystals with gaps under 1 eV in r²SCAN, it missed 76 measured coefficients by 24 μV/K in the median, and nine in ten by under 100. Our checks add no k-points between the lines that a note describes, so a value can occasionally be off by several times what they show, above all where many bands cross near an edge, as in a supercell."}, "notes": ["Each mass is that of one parabolic band with as many electrons and the same conductivity or Seebeck coefficient. Those are of the electrons alone, and count the undoped crystal's own among them.", "The values without an axis are for grains of all orientations side by side.", "While one sign of carrier conducts, the coefficient depends on how the relaxation time changes with energy, and not on its length. The second set of values has scattering in proportion to the density of states, which in doped crystals missed measurements by more, nearly always falling short, and sometimes had the wrong sign.", "The highest power factor is sought among the dopings of 10¹⁷ to 10²¹ per cm³ that give the coefficient the carriers' own sign, and leave the Fermi level within 0.5 eV of the gap.", "Doping only moves the Fermi level in the static crystal's bands, which is crude at 10²¹ per cm³. Phonon drag and polarons are left out, and whether the crystal can be so doped or so heated isn't calculated.", "The remaining notes are on the crystal's structure and ground state.", "A real form can lie above another if it is made at high pressure or temperature. DFT can also misrank two forms, as r²SCAN puts rutile above anatase, and hcp Co above bcc."], "caution": "Some of these results are doubtful; see the notes after them.", "values": {"net_doping_per_cm3": [1e+18, 1e+19, 1e+20, 1e+21], "seebeck_coefficient_microvolt_per_K": {"300 K": [-400, -209, -66, null], "600 K": [-490, -294, -122, null], "900 K": [-527, -347, -164, null]}, "seebeck_coefficient_with_scattering_by_density_of_states_microvolt_per_K": {"300 K": [-355, -168, -41, null], "600 K": [-441, -247, -83, null], "900 K": [-486, -296, -118, null]}, "seebeck_coefficient_by_axis_microvolt_per_K": {"a": {"300 K": [-399, -208, -66, null], "600 K": [-488, -293, -120, null], "900 K": [-520, -344, -161, null]}, "b": {"300 K": [-400, -209, -67, null], "600 K": [-491, -295, -123, null], "900 K": [-535, -349, -166, null]}, "c": {"300 K": [-400, -209, -65, null], "600 K": [-490, -294, -122, null], "900 K": [-523, -347, -164, null]}}, "conductivity_over_relaxation_time_1e18_per_ohm_m_s": {"300 K": [0.058, 0.58, 5.5, null], "600 K": [0.056, 0.56, 5.3, null], "900 K": [0.056, 0.54, 5.2, null]}, "conductivity_over_relaxation_time_by_axis_1e18_per_ohm_m_s": {"a": {"300 K": [0.046, 0.46, 4.3, null], "600 K": [0.044, 0.44, 4.2, null], "900 K": [0.044, 0.42, 4.0, null]}, "b": {"300 K": [0.073, 0.72, 6.9, null], "600 K": [0.071, 0.7, 6.8, null], "900 K": [0.07, 0.68, 6.6, null]}, "c": {"300 K": [0.056, 0.55, 5.2, null], "600 K": [0.054, 0.53, 5.1, null], "900 K": [0.054, 0.52, 5.0, null]}}, "undoped_seebeck_coefficient_microvolt_per_K": {"600 K": -327, "900 K": -294}, "undoped_seebeck_coefficient_with_scattering_by_density_of_states_microvolt_per_K": {"600 K": -689, "900 K": -528}, "undoped_seebeck_coefficient_by_axis_microvolt_per_K": {"a": {"600 K": -213, "900 K": -207}, "b": {"600 K": -621, "900 K": -433}, "c": {"600 K": -140, "900 K": -215}}, "undoped_conductivity_over_relaxation_time_1e18_per_ohm_m_s": {"600 K": 0.00027, "900 K": 0.012}, "undoped_conductivity_over_relaxation_time_by_axis_1e18_per_ohm_m_s": {"a": {"600 K": 0.00023, "900 K": 0.01}, "b": {"600 K": 0.00028, "900 K": 0.014}, "c": {"600 K": 0.0003, "900 K": 0.013}}, "undoped_carriers_of_each_sign_per_cm3": {"600 K": 3300000000000000.0, "900 K": 1.7e+17}, "fermi_level_above_the_conduction_band_bottom_eV": {"300 K": [-0.05, 0.01, 0.15, null], "600 K": [-0.16, -0.04, 0.14, null], "900 K": [-0.3, -0.11, 0.11, null]}, "conductivity_mass_in_electron_masses": {"300 K": [0.48, 0.49, 0.51, null], "600 K": [0.5, 0.5, 0.53, null], "900 K": [0.52, 0.52, 0.54, null]}, "seebeck_mass_in_electron_masses": {"300 K": [0.48, 0.48, 0.49, null], "600 K": [0.49, 0.49, 0.5, null], "900 K": [0.49, 0.49, 0.5, null]}, "highest_power_factor_over_relaxation_time_1e10_W_per_m_K2_s": {"300 K": 2.9, "600 K": 8.0, "900 K": 14}, "doping_at_that_power_factor_per_cm3": {"300 K": 3e+19, "600 K": 9e+19, "900 K": 2e+20}, "seebeck_coefficient_at_that_power_factor_microvolt_per_K": {"300 K": -132, "600 K": -132, "900 K": -136}, "gap_of_these_bands_eV": 0.98}, "structure": {"cell": {"a": 10.638, "b": 3.872, "c": 10.512}, "sites": [["Y", "4c", 0.0099, 0.25, 0.1869], ["Y", "4c", 0.1916, 0.25, 0.5046], ["S", "4c", 0.1188, 0.25, 0.9445], ["S", "4c", 0.273, 0.25, 0.1949], ["S", "4c", 0.4535, 0.25, 0.8729]], "relaxed_in": "r²SCAN", "starting_structure": "a calculated one from the Materials Project"}, "ground_state": {"method": "r²SCAN", "program": "dft", "energy_above_hull_meV_per_atom": 17, "magnetic_order": "none"}, "notes_on_the_results": {"notes": ["The undoped crystal's own electrons and holes change the coefficient by 10 μV/K or more up to 10¹⁸ per cm³ at 900 K, and the second set's often at heavier doping and lower temperature too. Those values hang on the gap, and on giving electrons and holes the same relaxation time. r²SCAN usually makes a gap too narrow. HSE06 gives these bands a gap of 1.44 eV.", "The bands have a gap of 0.98 eV, against a gap of 0.99 eV without spin–orbit coupling.", "Within 0.3 eV of their bottom, the conduction bands have minima at Γ (one valley).", "The sums count the calculated bands' states within 1.2 eV of the band edges, with BoltzTraP2's limit on the Fermi function's argument (fd._FD_XMAX) set to 60. For the second set, our script finds the mean squared velocity at each energy in bins of 0.005 meV, on up to eight randomly shifted k-meshes.", "BoltzTraP2 interpolated the bands from 215 k-points that symmetry leaves distinct, and misses further points near the edges by about 1 meV. The crystal's lattice planes lie up to 10.6 Å apart, so each k-point near a band edge was put on a line of 12 across the zone, at right angles to those planes. As a check, the sums were repeated with lines of half as many, and with a Fourier series that is smoother from one line to the next, each time with other random shifts. That changes the given tables of Seebeck coefficients and conductivities by 5% or less, with a coefficient's size taken as at least 86 μV/K and at most 500.", "The undoped values hang on the gap, and the coefficient above all on the assumption that electrons and holes have the same relaxation time. At 600 K they hold only for a perfect crystal, since a real one's defects can outnumber so few carriers. At 300 K so few carriers cross the gap that they aren't given.", "A null Seebeck coefficient at one doping is where the Fermi level would lie over 0.5 eV beyond the gap, which wasn't calculated.", "The remaining notes are on the crystal's structure and ground state.", "The crystal lies 17 meV per atom above another structure of this formula, one built by analogy with a form of Tm₂S₃, in space group Ia-3.", "Another structure of this formula, a measured one (COD 4030479) in space group P2_1/m, lies 7 meV per atom below the crystal.", "At its size, the gap in r²SCAN is typically 20 to 40% too narrow, by our tests, and can be under half the real one."]}, "run_times": {"this_property": ["r²SCAN+SOC single point with band energies, 3 runs (20 atoms, 40 k-points): from 25 s (bands at 24 k-points) to 51 s (bands at 65 k-points) on 16 vCPUs (AMD EPYC), summing to 1.8 min.", "r²SCAN+SOC single point with band energies (20 atoms, 40 k-points, bands at 119 k-points): 76 s on 16 vCPUs (Intel Xeon).", "BoltzTraP2, band interpolation and Boltzmann transport, 3 runs (20 atoms, 16 bands): from 9 s (162 irreducible k-points) to 12 s (215 irreducible k-points) on 4 vCPUs (AMD EPYC), summing to 30 s.", "BoltzTraP2, band interpolation and search for valleys (20 atoms, 16 bands, 102 irreducible k-points): 2 s on 4 vCPUs (Intel Xeon).", "Together these used 51 vCPU-minutes."]}}